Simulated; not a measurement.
{"formula": "MnPS4", "space_group": "P-1", "property": "band gap", "method": {"name": "HSE06, without phonons or spin–orbit coupling", "program": "dft", "known_error": "In our tests on 44 magnetic insulators of 3d metals, HSE06 missed the measured gap, mostly an edge of absorption, by 0.7 eV on average, and was usually too wide."}, "notes": ["Whether the gap is direct is judged in the zone of the magnetic cell, which is twice as large as the crystal's primitive cell and folds its bands.", "HSE06 can hold up moments and open a false gap in a compound that is really a metal, as many with one d electron or a mixed valence are.", "The remaining notes are on the crystal's structure and ground state.", "r²SCAN+rVV10 can choose the wrong magnetic order, or give one to a crystal that really has none."], "caution": "The crystal's structure or ground state is in some doubt; see the notes after the results.", "values": {"band_gap_eV": 1.12, "gap_type": "indirect", "least_direct_gap_eV": 1.33}, "structure": {"cell": {"a": 6.412, "b": 6.075, "c": 6.863, "alpha": 90.13, "beta": 109.63, "gamma": 91.06}, "sites": [["Mn", "2i", 0.2479, 0.0144, 0.2405], ["P", "2i", 0.208, 0.8374, 0.7992], ["S", "2i", 0.0897, 0.3182, 0.3389], ["S", "2i", 0.1088, 0.1499, 0.8381], ["S", "2i", 0.3721, 0.7208, 0.0877], ["S", "2i", 0.4008, 0.7969, 0.6147]], "relaxed_in": "r²SCAN+rVV10", "starting_structure": "a calculated one from the Open Quantum Materials Database"}, "ground_state": {"method": "r²SCAN+rVV10", "program": "dft", "energy_above_hull_meV_per_atom": 11, "band_gap_eV": 0.52, "magnetic_order": "antiferromagnetic"}, "notes_on_the_results": {"notes": ["The remaining notes are on the crystal's structure and ground state.", "The crystal's relaxation moved far from the starting structure."]}, "run_times": {"this_property": ["HSE06 single point with band energies (24 atoms, 18 k-points, bands at 8 k-points, spin-polarised): 56 s on 32 vCPUs (AMD EPYC)."]}}